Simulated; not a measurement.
{"formula": "CaTa4O11", "space_group": "P6_322", "property": "the gap, split-off energies, and Rashba and valley splittings of an insulator", "method": {"name": "a study of the band edges with spin–orbit coupling, starting from the crystal as relaxed in r²SCAN", "program": "dft", "settings": {"functional": "r2SCAN"}, "run_in": "r²SCAN with spin–orbit coupling", "as_run": ["The DFT code calculated the crystal again in r²SCAN with spin–orbit coupling, self-consistently and with no atom moved."], "in_general": "The DFT code finds the band edges self-consistently with spin–orbit coupling, on the ground state's structure. A Rashba or other linear coefficient is half the slope at which the spins' branches part, from where time reversal joins them. In r²SCAN, split-off energies lie typically 5% under the measurements in Carrier and Wei (arXiv:cond-mat/0403409). One giant Rashba splitting matches Sakano's photoemission (arXiv:1205.3005). The gaps are too narrow. The DFT code gives the levels and spins. Our own scripts take their differences and slopes, and take the crystal field out of a split-off energy by Hopfield's model."}, "notes": ["The DFT code calculated the crystal again in r²SCAN with spin–orbit coupling, self-consistently and with no atom moved."], "structure": {"cell": {"a": 6.222, "c": 12.287}, "sites": [["Ca", "2c", "1/3", "2/3", 0.25], ["Ta", "2d", "1/3", "2/3", 0.75], ["Ta", "6g", 0.6414, 0, 0], ["O", "4f", "1/3", "2/3", 0.034], ["O", "6g", 0.2457, 0, 0], ["O", "12i", 0.0545, 0.4343, 0.6557]], "relaxed_in": "r²SCAN", "starting_structure": "a measured one from the Crystallography Open Database"}, "values": {"band_gap_with_spin–orbit_coupling_in_r²SCAN_in_eV": 3.88, "split-off_energy_of_the_valence_edge_in_r²SCAN_in_eV": null, "spin_splitting_at_the_valence_edge_in_r²SCAN_in_meV": 0, "linear_coefficient_of_the_valence_edge's_spin_splitting_in_r²SCAN_in_eV_Å": 0.07, "share_of_Rashba's_pattern_in_the_valence_edge's_spins_in_r²SCAN_in_%": 0, "share_of_the_valence_edge's_spins_on_one_axis_in_r²SCAN_in_%": 100, "overall_share_of_the_valence_edge's_spins_on_one_axis_in_r²SCAN_in_%": 100, "split-off_energy_of_the_conduction_edge_in_r²SCAN_in_eV": null, "spin_splitting_at_the_conduction_edge_in_r²SCAN_in_meV": 113, "linear_coefficient_of_the_conduction_edge's_spin_splitting_in_r²SCAN_in_eV_Å": null, "share_of_Rashba's_pattern_in_the_conduction_edge's_spins_in_r²SCAN_in_%": null, "share_of_the_conduction_edge's_spins_on_one_axis_in_r²SCAN_in_%": null, "overall_share_of_the_conduction_edge's_spins_on_one_axis_in_r²SCAN_in_%": null, "valley_splitting_of_the_valence_edge_in_r²SCAN_in_meV": 0}, "notes_on_the_results": {"notes": ["Band gap with the coupling: 3.88 eV, indirect, from A to a point near k = (0.33, 0.33, 0.17), against 4.09 eV without it. Here k is in the reciprocal axes of the conventional cell.", "Without the coupling, neither edge is a threefold level that lies clear of the other bands, so no split-off energy is given.", "Spins at the valence edge: the band's two branches lie within 1 meV of each other. Near A they part by 2αk, with a linear coefficient α of 0.07 eV Å along [0 0 1] and next to nothing across it. The spins keep mostly to one axis, along [0 0 1]. Their component along it makes up 100% of their squared length, with each direction of k weighted by its splitting squared. Rashba's pattern makes up 0% of the spins' squared length, with the same weights.", "Spins at the conduction edge: the band's two branches lie 113 meV apart, with their spins along [0 0 1]. The edge is a valley away from the k-points at which time reversal makes them meet, so it has no linear coefficient. Of such points the band comes nearest to the edge at L, 141 meV higher, near which its branches part by 2αk, with α of 0.72 eV Å along [0 0 1] and next to nothing across it."]}, "run_times": {"this_calculation": ["r²SCAN+SOC single point with band energies (32 atoms, 32 k-points, with a search for the band edges over many further k-points): 98 s on 16 vCPUs (AMD EPYC)."]}}